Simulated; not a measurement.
{"material": "amorphous B₂Ti₂O₇ on GaN", "family": "amorphous insulators on GaN and silicon carbide", "design": {"channel": "GaN", "host": "B", "guest": "Ti", "share": 0.5, "nitrogen": 0}, "what": "one periodic stack of amorphous B₂Ti₂O₇ and GaN(0001), with two interfaces", "formula": "Ga120Ti22B22H18N120O86", "method": "Quenched from the melt with the learned potential PET-MAD, and partly relaxed in r²SCAN with the channel's inner planes held. The barriers use this stack's line-up, HSE06 edges for the channel, and dielectric-dependent PBE0 edges for the vibrating glass. The channel is two mirrored halves, whose backs are capped with hydrogen and face each other across a gap.", "check_against_measurements": {"summary": "Barriers for holes were compared with 18 photoemission values from three groups, mostly of simple oxides on GaN. A change of insulator within one group's values was 0.63 eV off, against 1.03 eV for predicting no change, but among the metal oxides alone it was hardly better than predicting no change. Barriers for electrons failed the same check (1.6 eV off, no better than no change), and oxynitrides, the interface's own dipole and the other properties are unchecked.", "properties": {"barrier for holes": {"bar": "missed, with an error in a change of 0.63 eV, where 0.5 was allowed and predicting no change gives 1.03", "least_change_taken_as_resolved": "0.65 eV"}}, "failed": {"barrier for electrons": "an error in a change of 1.63 eV, against a bar of 0.50 and 1.60 for predicting no change"}}, "known_limit": "Against 12 measured cases on GaN and SiC, ten of this method's conduction edges were within about 0.8 eV, as often high as low. MgO's was about 3 eV too low, and that of an oxide of Al and Ti 1.5 eV too high. So a change in the barrier for electrons between insulators was no better than predicting none.", "caveats": ["By our own rule, a cell is partly crystallised if its cations' strongest Bragg peak is over half a perfect crystal's. Glassy ones have 0.15 to 0.4 of it, and some lie between.", "The hybrid's gaps of these glasses can miss those of real films by about 2 eV either way. Silica's is 9.9 eV against a measured 8.9 (Afanas'ev and Stesmans, 2000), and MgO's barriers on GaN are 2.3 eV for holes and 0.1 for electrons, against a measured 1.2 and 2.8 (Supardan and colleagues, 2019)."], "against_photoemission": "This very pair wasn't compared. In the check's TiO₂ on GaN, the insulator's conduction edge over the channel's valence edge is 0.53 eV above one group's measured value, and the barrier for holes is 0.34 eV above one group's measured value. This design may miss by another amount.", "quench_ps": 13.8, "partly_crystallised": false, "strongest_bragg_peak_of_the_cations": 0.23, "barriers_ev": {"electrons": 0.823, "holes": 2.195}, "r2scan_gap_at_one_k_point_ev": 2.059, "largest_force_left_ev_angstrom": 0.128, "structure_from_learned_potential": {"lattice_angstrom": [[9.567, 5.524, 0.0], [-9.567, 5.524, 0.0], [0.0, 0.0, 46.751]], "sites_fractional": [["Ga", 0.0015, 0.5082, 0.6002], ["Ga", 0.1623, 0.8316, 0.6], ["Ga", 0.9977, 0.006, 0.6005], ["Ga", 0.164, 0.3376, 0.5987], ["Ga", 0.3331, 0.6697, 0.6008], ["Ga", 0.3344, 0.1685, 0.5993], ["Ga", 0.4991, 0.5012, 0.5991], ["Ga", 0.6656, 0.8402, 0.5981], ["Ga", 0.5, 0.0066, 0.6013], ["Ga", 0.6659, 0.3381, 0.6001], ["Ga", 0.831, 0.6763, 0.6011], ["Ga", 0.8341, 0.1725, 0.5971], ["N", 0.1678, 0.6687, 0.5858], ["N", 0.3296, 0.9978, 0.5866], ["N", 0.168, 0.1712, 0.5869], ["N", 0.3344, 0.504, 0.5865], ["N", 0.4969, 0.8391, 0.5866], ["N", 0.5001, 0.3353, 0.5855], ["N", 0.6636, 0.6708, 0.5862], ["N", 0.8333, 0.0054, 0.5844], ["N", 0.6646, 0.1715, 0.586], ["N", 0.8328, 0.508, 0.5876], ["N", 0.9991, 0.8394, 0.5867], ["N", 0.9982, 0.3412, 0.5851], ["Ga", 0.1671, 0.6668, 0.5446], ["Ga", 0.333, 0.9991, 0.545], ["Ga", 0.1667, 0.1669, 0.5449], ["Ga", 0.3338, 0.501, 0.5448], ["Ga", 0.4992, 0.8343, 0.545], ["Ga", 0.5002, 0.3334, 0.5443], ["Ga", 0.6666, 0.6672, 0.5446], ["Ga", 0.8338, 0.0005, 0.5438], ["Ga", 0.6657, 0.1669, 0.5445], ["Ga", 0.8334, 0.5012, 0.5453], ["Ga", 0.9999, 0.8343, 0.545], ["Ga", 0.9998, 0.3348, 0.544], ["N", 0.0, 0.5, 0.5309], ["N", 0.1667, 0.8333, 0.5309], ["N", 0.0, 0.0, 0.5309], ["N", 0.1667, 0.3333, 0.5309], ["N", 0.3333, 0.6667, 0.5309], ["N", 0.3333, 0.1667, 0.5309], ["N", 0.5, 0.5, 0.5309], ["N", 0.6667, 0.8333, 0.5309], ["N", 0.5, 0.0, 0.5309], ["N", 0.6667, 0.3333, 0.5309], ["N", 0.8333, 0.6667, 0.5309], ["N", 0.8333, 0.1667, 0.5309], ["Ga", 0.0, 0.5, 0.489], ["Ga", 0.1667, 0.8333, 0.489], ["Ga", 0.0, 0.0, 0.489], ["Ga", 0.1667, 0.3333, 0.489], ["Ga", 0.3333, 0.6667, 0.489], ["Ga", 0.3333, 0.1667, 0.489], ["Ga", 0.5, 0.5, 0.489], ["Ga", 0.6667, 0.8333, 0.489], ["Ga", 0.5, 0.0, 0.489], ["Ga", 0.6667, 0.3333, 0.489], ["Ga", 0.8333, 0.6667, 0.489], ["Ga", 0.8333, 0.1667, 0.489], ["N", 0.1667, 0.6667, 0.4753], ["N", 0.3333, 1.0, 0.4753], ["N", 0.1667, 0.1667, 0.4753], ["N", 0.3333, 0.5, 0.4753], ["N", 0.5, 0.8333, 0.4753], ["N", 0.5, 0.3333, 0.4753], ["N", 0.6667, 0.6667, 0.4753], ["N", 0.8333, 1.0, 0.4753], ["N", 0.6667, 0.1667, 0.4753], ["N", 0.8333, 0.5, 0.4753], ["N", 0.0, 0.8333, 0.4753], ["N", 1.0, 0.3333, 0.4753], ["Ga", 0.1667, 0.6667, 0.4335], ["Ga", 0.3333, 1.0, 0.4335], ["Ga", 0.1667, 0.1667, 0.4335], ["Ga", 0.3333, 0.5, 0.4335], ["Ga", 0.5, 0.8333, 0.4335], ["Ga", 0.5, 0.3333, 0.4335], ["Ga", 0.6667, 0.6667, 0.4335], ["Ga", 0.8333, 1.0, 0.4335], ["Ga", 0.6667, 0.1667, 0.4335], ["Ga", 0.8333, 0.5, 0.4335], ["Ga", 0.0, 0.8333, 0.4335], ["Ga", 1.0, 0.3333, 0.4335], ["N", 0.0, 0.5, 0.4198], ["N", 0.1667, 0.8333, 0.4198], ["N", 0.0, 0.0, 0.4198], ["N", 0.1667, 0.3333, 0.4198], ["N", 0.3333, 0.6667, 0.4198], ["N", 0.3333, 0.1667, 0.4198], ["N", 0.5, 0.5, 0.4198], ["N", 0.6667, 0.8333, 0.4198], ["N", 0.5, 0.0, 0.4198], ["N", 0.6667, 0.3333, 0.4198], ["N", 0.8333, 0.6667, 0.4198], ["N", 0.8333, 0.1667, 0.4198], ["Ga", 0.0, 0.5, 0.3779], ["Ga", 0.1667, 0.8333, 0.3779], ["Ga", 0.0, 0.0, 0.3779], ["Ga", 0.1667, 0.3333, 0.3779], ["Ga", 0.3333, 0.6667, 0.3779], ["Ga", 0.3333, 0.1667, 0.3779], ["Ga", 0.5, 0.5, 0.3779], ["Ga", 0.6667, 0.8333, 0.3779], ["Ga", 0.5, 0.0, 0.3779], ["Ga", 0.6667, 0.3333, 0.3779], ["Ga", 0.8333, 0.6667, 0.3779], ["Ga", 0.8333, 0.1667, 0.3779], ["N", 0.1667, 0.6667, 0.3642], ["N", 0.3333, 1.0, 0.3642], ["N", 0.1667, 0.1667, 0.3642], ["N", 0.3333, 0.5, 0.3642], ["N", 0.5, 0.8333, 0.3642], ["N", 0.5, 0.3333, 0.3642], ["N", 0.6667, 0.6667, 0.3642], ["N", 0.8333, 1.0, 0.3642], ["N", 0.6667, 0.1667, 0.3642], ["N", 0.8333, 0.5, 0.3642], ["N", 0.0, 0.8333, 0.3642], ["N", 1.0, 0.3333, 0.3642], ["H", 0.3333, 1.0, 0.3424], ["H", 0.1667, 0.1667, 0.3424], ["H", 0.3333, 0.5, 0.3424], ["H", 0.5, 0.8333, 0.3424], ["H", 0.6667, 0.6667, 0.3424], ["H", 0.6667, 0.1667, 0.3424], ["H", 0.8333, 0.5, 0.3424], ["H", 0.0, 0.8333, 0.3424], ["H", 1.0, 0.3333, 0.3424], ["Ga", 0.9975, 0.4982, 0.0021], ["Ga", 0.1619, 0.8315, 0.0011], ["Ga", 0.9914, 0.9907, 0.999], ["Ga", 0.1628, 0.3306, 0.9994], ["Ga", 0.322, 0.663, 0.0007], ["Ga", 0.3319, 0.1622, 0.0018], ["Ga", 0.4895, 0.4886, 0.0003], ["Ga", 0.656, 0.8257, 0.0002], ["Ga", 0.4945, 0.9949, 0.0006], ["Ga", 0.6615, 0.3328, 0.998], ["Ga", 0.8274, 0.6611, 0.0018], ["Ga", 0.8299, 0.1641, 0.998], ["N", 0.162, 0.6669, 0.0153], ["N", 0.33, 0.9961, 0.016], ["N", 0.1608, 0.1606, 0.0121], ["N", 0.3263, 0.4986, 0.0134], ["N", 0.4915, 0.828, 0.0143], ["N", 0.4978, 0.328, 0.0153], ["N", 0.6568, 0.6595, 0.0134], ["N", 0.8255, 0.9949, 0.0126], ["N", 0.6632, 0.165, 0.0116], ["N", 0.8277, 0.4935, 0.014], ["N", 0.9941, 0.8287, 0.0142], ["N", 0.9941, 0.3277, 0.0138], ["Ga", 0.1667, 0.6674, 0.0562], ["Ga", 0.3333, 0.9996, 0.0564], ["Ga", 0.166, 0.1658, 0.0549], ["Ga", 0.3325, 0.4999, 0.0553], ["Ga", 0.4987, 0.8328, 0.0557], ["Ga", 0.5006, 0.3326, 0.056], ["Ga", 0.6649, 0.6656, 0.0554], ["Ga", 0.8324, 0.9998, 0.0548], ["Ga", 0.6664, 0.1671, 0.0544], ["Ga", 0.8321, 0.4984, 0.0555], ["Ga", 0.9999, 0.8332, 0.0557], ["Ga", 0.999, 0.332, 0.0553], ["N", 0.0, 0.5, 0.0692], ["N", 0.1667, 0.8333, 0.0692], ["N", 0.0, 0.0, 0.0692], ["N", 0.1667, 0.3333, 0.0692], ["N", 0.3333, 0.6667, 0.0692], ["N", 0.3333, 0.1667, 0.0692], ["N", 0.5, 0.5, 0.0692], ["N", 0.6667, 0.8333, 0.0692], ["N", 0.5, 0.0, 0.0692], ["N", 0.6667, 0.3333, 0.0692], ["N", 0.8333, 0.6667, 0.0692], ["N", 0.8333, 0.1667, 0.0692], ["Ga", 0.0, 0.5, 0.1111], ["Ga", 0.1667, 0.8333, 0.1111], ["Ga", 0.0, 0.0, 0.1111], ["Ga", 0.1667, 0.3333, 0.1111], ["Ga", 0.3333, 0.6667, 0.1111], ["Ga", 0.3333, 0.1667, 0.1111], ["Ga", 0.5, 0.5, 0.1111], ["Ga", 0.6667, 0.8333, 0.1111], ["Ga", 0.5, 0.0, 0.1111], ["Ga", 0.6667, 0.3333, 0.1111], ["Ga", 0.8333, 0.6667, 0.1111], ["Ga", 0.8333, 0.1667, 0.1111], ["N", 0.1667, 0.6667, 0.1248], ["N", 0.3333, 1.0, 0.1248], ["N", 0.1667, 0.1667, 0.1248], ["N", 0.3333, 0.5, 0.1248], ["N", 0.5, 0.8333, 0.1248], ["N", 0.5, 0.3333, 0.1248], ["N", 0.6667, 0.6667, 0.1248], ["N", 0.8333, 1.0, 0.1248], ["N", 0.6667, 0.1667, 0.1248], ["N", 0.8333, 0.5, 0.1248], ["N", 0.0, 0.8333, 0.1248], ["N", 1.0, 0.3333, 0.1248], ["Ga", 0.1667, 0.6667, 0.1667], ["Ga", 0.3333, 1.0, 0.1667], ["Ga", 0.1667, 0.1667, 0.1667], ["Ga", 0.3333, 0.5, 0.1667], ["Ga", 0.5, 0.8333, 0.1667], ["Ga", 0.5, 0.3333, 0.1667], ["Ga", 0.6667, 0.6667, 0.1667], ["Ga", 0.8333, 1.0, 0.1667], ["Ga", 0.6667, 0.1667, 0.1667], ["Ga", 0.8333, 0.5, 0.1667], ["Ga", 0.0, 0.8333, 0.1667], ["Ga", 1.0, 0.3333, 0.1667], ["N", 0.0, 0.5, 0.1803], ["N", 0.1667, 0.8333, 0.1803], ["N", 0.0, 0.0, 0.1803], ["N", 0.1667, 0.3333, 0.1803], ["N", 0.3333, 0.6667, 0.1803], ["N", 0.3333, 0.1667, 0.1803], ["N", 0.5, 0.5, 0.1803], ["N", 0.6667, 0.8333, 0.1803], ["N", 0.5, 0.0, 0.1803], ["N", 0.6667, 0.3333, 0.1803], ["N", 0.8333, 0.6667, 0.1803], ["N", 0.8333, 0.1667, 0.1803], ["Ga", 0.0, 0.5, 0.2222], ["Ga", 0.1667, 0.8333, 0.2222], ["Ga", 0.0, 0.0, 0.2222], ["Ga", 0.1667, 0.3333, 0.2222], ["Ga", 0.3333, 0.6667, 0.2222], ["Ga", 0.3333, 0.1667, 0.2222], ["Ga", 0.5, 0.5, 0.2222], ["Ga", 0.6667, 0.8333, 0.2222], ["Ga", 0.5, 0.0, 0.2222], ["Ga", 0.6667, 0.3333, 0.2222], ["Ga", 0.8333, 0.6667, 0.2222], ["Ga", 0.8333, 0.1667, 0.2222], ["N", 0.1667, 0.6667, 0.2359], ["N", 0.3333, 1.0, 0.2359], ["N", 0.1667, 0.1667, 0.2359], ["N", 0.3333, 0.5, 0.2359], ["N", 0.5, 0.8333, 0.2359], ["N", 0.5, 0.3333, 0.2359], ["N", 0.6667, 0.6667, 0.2359], ["N", 0.8333, 1.0, 0.2359], ["N", 0.6667, 0.1667, 0.2359], ["N", 0.8333, 0.5, 0.2359], ["N", 0.0, 0.8333, 0.2359], ["N", 1.0, 0.3333, 0.2359], ["H", 0.3333, 1.0, 0.2577], ["H", 0.1667, 0.1667, 0.2577], ["H", 0.3333, 0.5, 0.2577], ["H", 0.5, 0.8333, 0.2577], ["H", 0.6667, 0.6667, 0.2577], ["H", 0.6667, 0.1667, 0.2577], ["H", 0.8333, 0.5, 0.2577], ["H", 0.0, 0.8333, 0.2577], ["H", 1.0, 0.3333, 0.2577], ["O", 0.2955, 0.0262, 0.8365], ["O", 0.731, 0.0743, 0.6825], ["B", 0.3097, 0.6717, 0.6665], ["O", 0.1188, 0.3669, 0.8734], ["B", 0.4814, 0.5279, 0.9058], ["B", 0.0242, 0.8125, 0.7873], ["O", 0.5267, 0.8996, 0.9095], ["O", 0.2145, 0.5881, 0.7646], ["O", 0.5173, 0.0101, 0.7199], ["O", 0.6217, 0.9822, 0.7621], ["Ti", 0.3915, 0.5941, 0.7597], ["Ti", 0.7678, 0.6739, 0.7626], ["O", 0.5087, 0.0588, 0.6407], ["B", 0.8522, 0.1133, 0.9354], ["Ti", 0.2119, 0.5525, 0.8062], ["O", 0.6805, 0.9319, 0.8705], ["B", 0.4017, 0.428, 0.7064], ["Ti", 0.4741, 0.3064, 0.9421], ["O", 0.7968, 0.8694, 0.7636], ["B", 0.1208, 0.2542, 0.9382], ["O", 0.9276, 0.52, 0.73], ["Ti", 0.5848, 0.4192, 0.6636], ["Ti", 0.057, 0.3969, 0.6643], ["O", 0.4389, 0.7374, 0.7882], ["Ti", 0.4607, 0.7675, 0.9384], ["Ti", 0.8171, 0.9987, 0.6567], ["O", 0.0174, 0.6823, 0.681], ["O", 0.8312, 0.1878, 0.6366], ["O", 0.778, 0.1493, 0.7933], ["B", 0.612, 0.9082, 0.845], ["B", 0.4077, 0.088, 0.6517], ["O", 0.8096, 0.6473, 0.9635], ["O", 0.5097, 0.4018, 0.79], ["O", 0.9518, 0.0662, 0.7191], ["O", 0.3771, 0.7811, 0.6859], ["O", 0.5725, 0.489, 0.9182], ["O", 0.3747, 0.0621, 0.6802], ["Ti", 0.2429, 0.138, 0.8978], ["B", 0.1407, 0.5815, 0.948], ["O", 0.6385, 0.3475, 0.9583], ["O", 0.1322, 0.7965, 0.6386], ["O", 0.1402, 0.3686, 0.6357], ["B", 0.9812, 0.3282, 0.8733], ["O", 0.8292, 0.7211, 0.6388], ["Ti", 0.8146, 0.891, 0.7215], ["O", 0.8861, 0.7096, 0.7917], ["O", 0.649, 0.8818, 0.72], ["O", 0.8096, 0.8365, 0.6807], ["O", 0.418, 0.7865, 0.7369], ["O", 0.9721, 0.0373, 0.6378], ["O", 0.4981, 0.9229, 0.8409], ["O", 0.4391, 0.954, 0.9616], ["O", 0.6729, 0.8764, 0.8224], ["O", 0.0505, 0.2587, 0.6885], ["O", 0.8883, 0.2308, 0.8543], ["Ti", 0.9295, 0.9354, 0.9234], ["Ti", 0.6341, 0.8378, 0.7851], ["B", 0.7032, 0.128, 0.769], ["O", 0.4569, 0.6267, 0.9168], ["Ti", 0.715, 0.2032, 0.6639], ["O", 0.1226, 0.5672, 0.9188], ["Ti", 0.9302, 0.219, 0.8174], ["O", 0.1957, 0.1726, 0.862], ["B", 0.9767, 0.199, 0.7123], ["O", 0.8723, 0.3531, 0.6821], ["O", 0.8996, 0.5561, 0.9138], ["O", 0.3193, 0.3097, 0.8225], ["O", 0.0322, 0.1344, 0.8162], ["O", 0.6306, 0.2744, 0.6972], ["B", 0.5602, 0.9235, 0.733], ["O", 0.3553, 0.1582, 0.6378], ["O", 0.4231, 0.3465, 0.6913], ["Ti", 0.184, 0.1059, 0.8214], ["O", 0.7736, 0.9983, 0.9165], ["O", 0.671, 0.3455, 0.6405], ["O", 0.3756, 0.9508, 0.7843], ["O", 0.5922, 0.796, 0.9625], ["B", 0.3347, 0.7788, 0.7127], ["O", 0.8107, 0.7586, 0.9121], ["Ti", 0.7705, 0.5926, 0.9285], ["O", 0.231, 0.2568, 0.9244], ["Ti", 0.812, 0.3347, 0.7214], ["O", 0.21, 0.7237, 0.8102], ["O", 0.2807, 0.6514, 0.9591], ["O", 0.36, 0.1227, 0.9632], ["Ti", 0.261, 0.7822, 0.7671], ["O", 0.5152, 0.48, 0.6378], ["O", 0.471, 0.2762, 0.7472], ["B", 0.9859, 0.5048, 0.9084], ["O", 0.3502, 0.6892, 0.6393], ["O", 0.1249, 0.324, 0.9614], ["O", 0.281, 0.1978, 0.78], ["O", 0.2148, 0.7696, 0.7232], ["O", 0.7083, 0.5864, 0.6796], ["O", 0.9238, 0.2607, 0.7297], ["Ti", 0.0135, 0.695, 0.719], ["O", 0.4194, 0.3985, 0.966], ["B", 0.329, 0.981, 0.9605], ["Ti", 0.3465, 0.9112, 0.8223], ["O", 0.0934, 0.9712, 0.9079], ["O", 0.3844, 0.5101, 0.7222], ["O", 0.0424, 0.404, 0.8094], ["O", 0.0903, 0.7826, 0.7648], ["O", 0.2886, 0.0644, 0.7376], ["O", 0.2035, 0.5529, 0.6791], ["O", 0.4162, 0.19, 0.9081], ["O", 0.9299, 0.3877, 0.8915], ["O", 0.8071, 0.1465, 0.9584], ["B", 0.0538, 0.6753, 0.6523], ["O", 0.3075, 0.5401, 0.8355], ["O", 0.5835, 0.6546, 0.7675], ["O", 0.0129, 0.5427, 0.6404], ["O", 0.6844, 0.4849, 0.754], ["O", 0.3144, 0.4392, 0.7819], ["O", 0.9892, 0.1627, 0.9253], ["B", 0.3631, 0.3452, 0.7938], ["O", 0.0862, 0.9306, 0.8024], ["O", 0.4154, 0.4554, 0.8816], ["O", 0.6975, 0.2258, 0.7528], ["O", 0.0263, 0.5274, 0.9642], ["O", 0.8735, 0.7453, 0.7288], ["O", 0.9511, 0.9537, 0.9606], ["B", 0.3356, 0.1702, 0.7561], ["Ti", 0.4569, 0.1292, 0.7136], ["B", 0.5596, 0.3889, 0.7646], ["O", 0.1942, 0.8779, 0.9627], ["B", 0.7831, 0.714, 0.6656], ["O", 0.6755, 0.8841, 0.6361], ["Ti", 0.2751, 0.3847, 0.8565], ["B", 0.6538, 0.9441, 0.8984]]}, "structure_after_r2scan": {"lattice_angstrom": [[9.567, 5.524, 0.0], [-9.567, 5.524, 0.0], [0.0, 0.0, 46.751]], "sites_fractional": [["Ga", 0.0054, 0.5082, 0.6005], ["Ga", 0.1659, 0.832, 0.5999], ["Ga", 0.001, 0.006, 0.6004], ["Ga", 0.1671, 0.3378, 0.5989], ["Ga", 0.3369, 0.6709, 0.6008], ["Ga", 0.3373, 0.1676, 0.5999], ["Ga", 0.5026, 0.5015, 0.599], ["Ga", 0.668, 0.839, 0.5981], ["Ga", 0.5031, 0.0068, 0.601], ["Ga", 0.6695, 0.3377, 0.6004], ["Ga", 0.8347, 0.6763, 0.6011], ["Ga", 0.836, 0.1713, 0.5965], ["N", 0.1711, 0.6688, 0.5859], ["N", 0.333, 0.9984, 0.5867], ["N", 0.1715, 0.1717, 0.5871], ["N", 0.3375, 0.5046, 0.5867], ["N", 0.5008, 0.8399, 0.5866], ["N", 0.503, 0.3348, 0.586], ["N", 0.6674, 0.6706, 0.5862], ["N", 0.8358, 0.0045, 0.5845], ["N", 0.6672, 0.1717, 0.5858], ["N", 0.8364, 0.5078, 0.5879], ["N", 0.0023, 0.8394, 0.5867], ["N", 0.0012, 0.341, 0.5854], ["Ga", 0.1675, 0.6668, 0.5446], ["Ga", 0.3333, 0.9992, 0.545], ["Ga", 0.1673, 0.167, 0.545], ["Ga", 0.3342, 0.5012, 0.5448], ["Ga", 0.4996, 0.8345, 0.5449], ["Ga", 0.5005, 0.3332, 0.5445], ["Ga", 0.6672, 0.6672, 0.5446], ["Ga", 0.834, 0.0003, 0.5437], ["Ga", 0.6658, 0.167, 0.5444], ["Ga", 0.8339, 0.5012, 0.5454], ["Ga", 0.0003, 0.8343, 0.545], ["Ga", 0.0004, 0.3351, 0.5441], ["N", 0.0, 0.5, 0.5309], ["N", 0.1667, 0.8333, 0.5309], ["N", 0.0, 0.0, 0.5309], ["N", 0.1667, 0.3333, 0.5309], ["N", 0.3333, 0.6667, 0.5309], ["N", 0.3333, 0.1667, 0.5309], ["N", 0.5, 0.5, 0.5309], ["N", 0.6667, 0.8333, 0.5309], ["N", 0.5, 0.0, 0.5309], ["N", 0.6667, 0.3333, 0.5309], ["N", 0.8333, 0.6667, 0.5309], ["N", 0.8333, 0.1667, 0.5309], ["Ga", 0.0, 0.5, 0.489], ["Ga", 0.1667, 0.8333, 0.489], ["Ga", 0.0, 0.0, 0.489], ["Ga", 0.1667, 0.3333, 0.489], ["Ga", 0.3333, 0.6667, 0.489], ["Ga", 0.3333, 0.1667, 0.489], ["Ga", 0.5, 0.5, 0.489], ["Ga", 0.6667, 0.8333, 0.489], ["Ga", 0.5, 0.0, 0.489], ["Ga", 0.6667, 0.3333, 0.489], ["Ga", 0.8333, 0.6667, 0.489], ["Ga", 0.8333, 0.1667, 0.489], ["N", 0.1667, 0.6667, 0.4753], ["N", 0.3333, 1.0, 0.4753], ["N", 0.1667, 0.1667, 0.4753], ["N", 0.3333, 0.5, 0.4753], ["N", 0.5, 0.8333, 0.4753], ["N", 0.5, 0.3333, 0.4753], ["N", 0.6667, 0.6667, 0.4753], ["N", 0.8333, 1.0, 0.4753], ["N", 0.6667, 0.1667, 0.4753], ["N", 0.8333, 0.5, 0.4753], ["N", 0.0, 0.8333, 0.4753], ["N", 1.0, 0.3333, 0.4753], ["Ga", 0.1667, 0.6667, 0.4335], ["Ga", 0.3333, 1.0, 0.4335], ["Ga", 0.1667, 0.1667, 0.4335], ["Ga", 0.3333, 0.5, 0.4335], ["Ga", 0.5, 0.8333, 0.4335], ["Ga", 0.5, 0.3333, 0.4335], ["Ga", 0.6667, 0.6667, 0.4335], ["Ga", 0.8333, 1.0, 0.4335], ["Ga", 0.6667, 0.1667, 0.4335], ["Ga", 0.8333, 0.5, 0.4335], ["Ga", 0.0, 0.8333, 0.4335], ["Ga", 1.0, 0.3333, 0.4335], ["N", 0.0, 0.5, 0.4198], ["N", 0.1667, 0.8333, 0.4198], ["N", 0.0, 0.0, 0.4198], ["N", 0.1667, 0.3333, 0.4198], ["N", 0.3333, 0.6667, 0.4198], ["N", 0.3333, 0.1667, 0.4198], ["N", 0.5, 0.5, 0.4198], ["N", 0.6667, 0.8333, 0.4198], ["N", 0.5, 0.0, 0.4198], ["N", 0.6667, 0.3333, 0.4198], ["N", 0.8333, 0.6667, 0.4198], ["N", 0.8333, 0.1667, 0.4198], ["Ga", 0.0, 0.5, 0.3779], ["Ga", 0.1667, 0.8333, 0.3779], ["Ga", 0.0, 0.0, 0.3779], ["Ga", 0.1667, 0.3333, 0.3779], ["Ga", 0.3333, 0.6667, 0.3779], ["Ga", 0.3333, 0.1667, 0.3779], ["Ga", 0.5, 0.5, 0.3779], ["Ga", 0.6667, 0.8333, 0.3779], ["Ga", 0.5, 0.0, 0.3779], ["Ga", 0.6667, 0.3333, 0.3779], ["Ga", 0.8333, 0.6667, 0.3779], ["Ga", 0.8333, 0.1667, 0.3779], ["N", 0.1667, 0.6667, 0.3642], ["N", 0.3333, 1.0, 0.3642], ["N", 0.1667, 0.1667, 0.3642], ["N", 0.3333, 0.5, 0.3642], ["N", 0.5, 0.8333, 0.3642], ["N", 0.5, 0.3333, 0.3642], ["N", 0.6667, 0.6667, 0.3642], ["N", 0.8333, 1.0, 0.3642], ["N", 0.6667, 0.1667, 0.3642], ["N", 0.8333, 0.5, 0.3642], ["N", 0.0, 0.8333, 0.3642], ["N", 1.0, 0.3333, 0.3642], ["H", 0.3333, 1.0, 0.3424], ["H", 0.1667, 0.1667, 0.3424], ["H", 0.3333, 0.5, 0.3424], ["H", 0.5, 0.8333, 0.3424], ["H", 0.6667, 0.6667, 0.3424], ["H", 0.6667, 0.1667, 0.3424], ["H", 0.8333, 0.5, 0.3424], ["H", 0.0, 0.8333, 0.3424], ["H", 1.0, 0.3333, 0.3424], ["Ga", 0.0018, 0.4989, 0.0012], ["Ga", 0.1656, 0.8324, 0.0009], ["Ga", 0.9951, 0.9915, 0.9996], ["Ga", 0.1651, 0.3307, 0.9999], ["Ga", 0.3268, 0.6634, 0.0008], ["Ga", 0.3345, 0.1619, 0.0019], ["Ga", 0.4945, 0.4889, 0.0], ["Ga", 0.6601, 0.8258, 0.0004], ["Ga", 0.4974, 0.9952, 0.0006], ["Ga", 0.6655, 0.3299, 0.9997], ["Ga", 0.831, 0.6608, 0.0008], ["Ga", 0.833, 0.1639, 0.9987], ["N", 0.1659, 0.6673, 0.015], ["N", 0.3329, 0.9966, 0.016], ["N", 0.1639, 0.1613, 0.0124], ["N", 0.331, 0.4983, 0.0133], ["N", 0.4954, 0.8283, 0.0141], ["N", 0.5001, 0.3273, 0.0154], ["N", 0.6619, 0.6596, 0.0131], ["N", 0.8289, 0.9947, 0.0128], ["N", 0.6664, 0.1626, 0.0126], ["N", 0.8325, 0.4945, 0.0138], ["N", 0.9969, 0.8281, 0.0139], ["N", 0.9975, 0.3287, 0.0137], ["Ga", 0.1669, 0.6674, 0.0561], ["Ga", 0.3335, 0.9996, 0.0564], ["Ga", 0.1664, 0.166, 0.0551], ["Ga", 0.3332, 0.5, 0.0553], ["Ga", 0.4991, 0.8329, 0.0557], ["Ga", 0.5004, 0.3326, 0.0561], ["Ga", 0.6658, 0.6655, 0.0552], ["Ga", 0.8327, 0.9997, 0.055], ["Ga", 0.6666, 0.1664, 0.0549], ["Ga", 0.833, 0.4989, 0.0555], ["Ga", 1.0, 0.8328, 0.0556], ["Ga", 0.9993, 0.3324, 0.0553], ["N", 0.0, 0.5, 0.0692], ["N", 0.1667, 0.8333, 0.0692], ["N", 0.0, 0.0, 0.0692], ["N", 0.1667, 0.3333, 0.0692], ["N", 0.3333, 0.6667, 0.0692], ["N", 0.3333, 0.1667, 0.0692], ["N", 0.5, 0.5, 0.0692], ["N", 0.6667, 0.8333, 0.0692], ["N", 0.5, 0.0, 0.0692], ["N", 0.6667, 0.3333, 0.0692], ["N", 0.8333, 0.6667, 0.0692], ["N", 0.8333, 0.1667, 0.0692], ["Ga", 0.0, 0.5, 0.1111], ["Ga", 0.1667, 0.8333, 0.1111], ["Ga", 0.0, 0.0, 0.1111], ["Ga", 0.1667, 0.3333, 0.1111], ["Ga", 0.3333, 0.6667, 0.1111], ["Ga", 0.3333, 0.1667, 0.1111], ["Ga", 0.5, 0.5, 0.1111], ["Ga", 0.6667, 0.8333, 0.1111], ["Ga", 0.5, 0.0, 0.1111], ["Ga", 0.6667, 0.3333, 0.1111], ["Ga", 0.8333, 0.6667, 0.1111], ["Ga", 0.8333, 0.1667, 0.1111], ["N", 0.1667, 0.6667, 0.1248], ["N", 0.3333, 1.0, 0.1248], ["N", 0.1667, 0.1667, 0.1248], ["N", 0.3333, 0.5, 0.1248], ["N", 0.5, 0.8333, 0.1248], ["N", 0.5, 0.3333, 0.1248], ["N", 0.6667, 0.6667, 0.1248], ["N", 0.8333, 1.0, 0.1248], ["N", 0.6667, 0.1667, 0.1248], ["N", 0.8333, 0.5, 0.1248], ["N", 0.0, 0.8333, 0.1248], ["N", 1.0, 0.3333, 0.1248], ["Ga", 0.1667, 0.6667, 0.1667], ["Ga", 0.3333, 1.0, 0.1667], ["Ga", 0.1667, 0.1667, 0.1667], ["Ga", 0.3333, 0.5, 0.1667], ["Ga", 0.5, 0.8333, 0.1667], ["Ga", 0.5, 0.3333, 0.1667], ["Ga", 0.6667, 0.6667, 0.1667], ["Ga", 0.8333, 1.0, 0.1667], ["Ga", 0.6667, 0.1667, 0.1667], ["Ga", 0.8333, 0.5, 0.1667], ["Ga", 0.0, 0.8333, 0.1667], ["Ga", 1.0, 0.3333, 0.1667], ["N", 0.0, 0.5, 0.1803], ["N", 0.1667, 0.8333, 0.1803], ["N", 0.0, 0.0, 0.1803], ["N", 0.1667, 0.3333, 0.1803], ["N", 0.3333, 0.6667, 0.1803], ["N", 0.3333, 0.1667, 0.1803], ["N", 0.5, 0.5, 0.1803], ["N", 0.6667, 0.8333, 0.1803], ["N", 0.5, 0.0, 0.1803], ["N", 0.6667, 0.3333, 0.1803], ["N", 0.8333, 0.6667, 0.1803], ["N", 0.8333, 0.1667, 0.1803], ["Ga", 0.0, 0.5, 0.2222], ["Ga", 0.1667, 0.8333, 0.2222], ["Ga", 0.0, 0.0, 0.2222], ["Ga", 0.1667, 0.3333, 0.2222], ["Ga", 0.3333, 0.6667, 0.2222], ["Ga", 0.3333, 0.1667, 0.2222], ["Ga", 0.5, 0.5, 0.2222], ["Ga", 0.6667, 0.8333, 0.2222], ["Ga", 0.5, 0.0, 0.2222], ["Ga", 0.6667, 0.3333, 0.2222], ["Ga", 0.8333, 0.6667, 0.2222], ["Ga", 0.8333, 0.1667, 0.2222], ["N", 0.1667, 0.6667, 0.2359], ["N", 0.3333, 1.0, 0.2359], ["N", 0.1667, 0.1667, 0.2359], ["N", 0.3333, 0.5, 0.2359], ["N", 0.5, 0.8333, 0.2359], ["N", 0.5, 0.3333, 0.2359], ["N", 0.6667, 0.6667, 0.2359], ["N", 0.8333, 1.0, 0.2359], ["N", 0.6667, 0.1667, 0.2359], ["N", 0.8333, 0.5, 0.2359], ["N", 0.0, 0.8333, 0.2359], ["N", 1.0, 0.3333, 0.2359], ["H", 0.3333, 1.0, 0.2577], ["H", 0.1667, 0.1667, 0.2577], ["H", 0.3333, 0.5, 0.2577], ["H", 0.5, 0.8333, 0.2577], ["H", 0.6667, 0.6667, 0.2577], ["H", 0.6667, 0.1667, 0.2577], ["H", 0.8333, 0.5, 0.2577], ["H", 0.0, 0.8333, 0.2577], ["H", 1.0, 0.3333, 0.2577], ["O", 0.3291, 0.0369, 0.8366], ["O", 0.7486, 0.0738, 0.683], ["B", 0.3304, 0.6782, 0.6668], ["O", 0.1444, 0.3718, 0.8735], ["B", 0.5078, 0.5226, 0.9053], ["B", 0.0526, 0.8154, 0.7883], ["O", 0.5432, 0.8928, 0.9099], ["O", 0.2463, 0.5961, 0.7667], ["O", 0.5399, 0.0087, 0.7208], ["O", 0.6509, 0.9863, 0.7629], ["Ti", 0.4232, 0.5984, 0.761], ["Ti", 0.7972, 0.6764, 0.7629], ["O", 0.517, 0.0571, 0.6406], ["B", 0.8689, 0.1211, 0.9363], ["Ti", 0.2451, 0.5613, 0.8078], ["O", 0.7044, 0.9316, 0.8718], ["B", 0.4201, 0.4311, 0.7068], ["Ti", 0.4973, 0.3073, 0.9429], ["O", 0.826, 0.8723, 0.7635], ["B", 0.1403, 0.2637, 0.9379], ["O", 0.9545, 0.5218, 0.7305], ["Ti", 0.5955, 0.4232, 0.6629], ["Ti", 0.0768, 0.4045, 0.6658], ["O", 0.4731, 0.7414, 0.79], ["Ti", 0.4732, 0.7544, 0.9372], ["Ti", 0.8221, 0.9902, 0.6565], ["O", 0.0378, 0.684, 0.6815], ["O", 0.829, 0.1759, 0.6359], ["O", 0.8081, 0.1572, 0.7935], ["B", 0.6427, 0.9143, 0.8457], ["B", 0.4197, 0.0893, 0.652], ["O", 0.8211, 0.6417, 0.9621], ["O", 0.5384, 0.4032, 0.7903], ["O", 0.9786, 0.07, 0.7185], ["O", 0.4069, 0.7827, 0.6868], ["O", 0.6044, 0.4906, 0.9172], ["O", 0.3973, 0.0701, 0.6813], ["Ti", 0.2651, 0.1468, 0.8984], ["B", 0.1573, 0.5846, 0.9477], ["O", 0.6477, 0.3271, 0.9601], ["O", 0.143, 0.7986, 0.6386], ["O", 0.1472, 0.3674, 0.6363], ["B", 0.0063, 0.3315, 0.8737], ["O", 0.8408, 0.7152, 0.6394], ["Ti", 0.8427, 0.8944, 0.7216], ["O", 0.9136, 0.7123, 0.7923], ["O", 0.6771, 0.8853, 0.7209], ["O", 0.8268, 0.8353, 0.681], ["O", 0.4464, 0.7875, 0.7381], ["O", 0.9791, 0.0354, 0.638], ["O", 0.53, 0.9304, 0.8411], ["O", 0.4484, 0.9655, 0.9618], ["O", 0.7076, 0.8864, 0.8232], ["O", 0.0822, 0.2748, 0.6909], ["O", 0.9152, 0.2301, 0.855], ["Ti", 0.9519, 0.9498, 0.9236], ["Ti", 0.6667, 0.8447, 0.7861], ["B", 0.7288, 0.1328, 0.7698], ["O", 0.4793, 0.619, 0.9161], ["Ti", 0.7294, 0.2007, 0.6642], ["O", 0.1445, 0.5747, 0.9184], ["Ti", 0.9597, 0.225, 0.8178], ["O", 0.2163, 0.1719, 0.8618], ["B", 0.9996, 0.2029, 0.7128], ["O", 0.8895, 0.3509, 0.6824], ["O", 0.9263, 0.5695, 0.9111], ["O", 0.3499, 0.314, 0.8234], ["O", 0.0631, 0.1437, 0.8156], ["O", 0.6531, 0.2737, 0.6993], ["B", 0.588, 0.9261, 0.734], ["O", 0.3614, 0.1549, 0.6384], ["O", 0.4385, 0.3496, 0.6912], ["Ti", 0.2136, 0.11, 0.822], ["O", 0.7904, 0.006, 0.9177], ["O", 0.677, 0.3423, 0.6411], ["O", 0.4061, 0.9543, 0.7848], ["O", 0.6031, 0.7956, 0.9623], ["B", 0.3643, 0.781, 0.7136], ["O", 0.8315, 0.7747, 0.9111], ["Ti", 0.7994, 0.6109, 0.9258], ["O", 0.248, 0.2679, 0.9229], ["Ti", 0.8299, 0.3357, 0.722], ["O", 0.2427, 0.7319, 0.8121], ["O", 0.2962, 0.6545, 0.9591], ["O", 0.3581, 0.1255, 0.9629], ["Ti", 0.2892, 0.7873, 0.7674], ["O", 0.5258, 0.4854, 0.6379], ["O", 0.4933, 0.2818, 0.7468], ["B", 0.0089, 0.5126, 0.9073], ["O", 0.3618, 0.6948, 0.6392], ["O", 0.1498, 0.3342, 0.9614], ["O", 0.3085, 0.2013, 0.7809], ["O", 0.2436, 0.7717, 0.7238], ["O", 0.7209, 0.5855, 0.6806], ["O", 0.9344, 0.253, 0.73], ["Ti", 0.0412, 0.6964, 0.7192], ["O", 0.4491, 0.4122, 0.9642], ["B", 0.3347, 0.9852, 0.9605], ["Ti", 0.3779, 0.9183, 0.8228], ["O", 0.1164, 0.9819, 0.9093], ["O", 0.4086, 0.5146, 0.7233], ["O", 0.076, 0.4118, 0.8111], ["O", 0.1185, 0.7843, 0.7659], ["O", 0.3143, 0.0643, 0.7394], ["O", 0.2225, 0.562, 0.6798], ["O", 0.4362, 0.1917, 0.9087], ["O", 0.9535, 0.3923, 0.8913], ["O", 0.8248, 0.1559, 0.9591], ["B", 0.0683, 0.6768, 0.6523], ["O", 0.3433, 0.5476, 0.8367], ["O", 0.6138, 0.658, 0.7687], ["O", 0.0256, 0.5439, 0.6408], ["O", 0.7115, 0.4868, 0.754], ["O", 0.3446, 0.4433, 0.783], ["O", 0.0063, 0.1699, 0.9261], ["B", 0.3924, 0.3489, 0.7946], ["O", 0.1135, 0.9319, 0.8037], ["O", 0.4398, 0.4456, 0.8817], ["O", 0.7162, 0.2284, 0.7543], ["O", 0.0409, 0.5272, 0.9634], ["O", 0.9032, 0.7488, 0.7293], ["O", 0.9612, 0.9575, 0.9609], ["B", 0.3614, 0.1735, 0.7569], ["Ti", 0.4805, 0.1288, 0.7148], ["B", 0.5861, 0.3918, 0.7646], ["O", 0.2013, 0.8778, 0.9627], ["B", 0.7973, 0.7118, 0.6662], ["O", 0.6807, 0.8705, 0.6367], ["Ti", 0.3, 0.3874, 0.8565], ["B", 0.6727, 0.9439, 0.8994]]}, "definitions": "The barrier for holes is the channel's valence edge less the insulator's, and that for electrons is the insulator's conduction edge less the channel's. By our own rule, the glass's valence edge passes over one filled level for every 20 anions, which in oxides usually puts it 0.2 to 0.7 eV under the highest, and with nitrogen can put it further. Its conduction edge passes over up to as many empty levels that are spread over fewer than ten atoms.", "run_times": ["r²SCAN and HSE06 on the channel's crystal (4 atoms): 11 s on 16 vCPUs (Intel Xeon).", "melt, quench and vibrations of the glass with PET-MAD, 6 runs (110 atoms): 1,914 to 2,860 s each on 4 vCPUs (AMD EPYC).", "r²SCAN relaxation of the glass in the DFT code, 6 runs (110 atoms): 242 to 987 s each on 16 vCPUs (AMD EPYC, Intel Xeon).", "levels of the glass in the DFT code, once with HSE06 and twice with dielectric-dependent PBE0, 6 runs (110 atoms): 272 to 730 s each on 16 vCPUs (AMD EPYC, Intel Xeon).", "melt and quench of the insulator on the channel with PET-MAD, 10 runs (298 atoms): 1,290 to 2,021 s each on 16 vCPUs (AMD EPYC).", "r²SCAN relaxation of the stack in the DFT code, 10 runs (388 atoms): 454 to 888 s each on 16 vCPUs (AMD EPYC)."]}